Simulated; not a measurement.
{"formula": "Y3Cu5Al6", "space_group": "Pmmn", "property": "electric field gradients and quadrupole couplings", "method": {"name": "r²SCAN", "program": "dft", "known_error": "In our tests on 74 crystals, 83 quadrupole couplings of various elements lay typically 10% from the measured ones, and within 25% four times in five, though small ones can be far off."}, "notes": ["The gradients are for atoms at rest. Vzz is the tensor's principal value of largest size. A coupling is the size of eQVzz/h, for the isotope's tabulated quadrupole moment Q (Stone, IAEA, INDC(NDS)-0833, 2021). A site's number counts its element's sites in the structure's order."], "caution": "Some of these results are doubtful; see the notes after them.", "structure": {"origin_choice": 2, "cell": {"a": 4.141, "b": 12.39, "c": 9.329}, "sites": [["Y", "2a", 0.25, 0.25, 0.2421], ["Y", "4e", 0.25, 0.5533, 0.2588], ["Cu", "2a", 0.25, 0.25, 0.7153], ["Cu", "4e", 0.25, 0.1387, 0.9577], ["Cu", "4e", 0.25, 0.5927, 0.6362], ["Al", "2b", 0.25, 0.75, 0.0736], ["Al", "2b", 0.25, 0.75, 0.4677], ["Al", "4e", 0.25, 0.0987, 0.5143], ["Al", "4e", 0.25, 0.568, 0.9183]], "relaxed_in": "r²SCAN", "starting_structure": "a calculated one from the Alexandria database"}, "values": {"sites": {"Y1": {"Vzz_1e21_V_per_m2": 4.83, "asymmetry": 0.1}, "Y2": {"Vzz_1e21_V_per_m2": 5.73, "asymmetry": 0.21}, "Cu1": {"Vzz_1e21_V_per_m2": -1.6, "asymmetry": 0.35, "Vzz_axis": "along b", "isotope": "63Cu", "quadrupole_coupling_size_MHz": 8.53, "highest_NQR_line_MHz": 4.35}, "Cu2": {"Vzz_1e21_V_per_m2": 1.09, "asymmetry": 0.84, "Vzz_axis": "at 56° to its shortest bond (to Al)", "isotope": "63Cu", "quadrupole_coupling_size_MHz": 5.8, "highest_NQR_line_MHz": 3.22}, "Cu3": {"Vzz_1e21_V_per_m2": -1.63, "asymmetry": 0.43, "Vzz_axis": "along a", "isotope": "63Cu", "quadrupole_coupling_size_MHz": 8.64, "highest_NQR_line_MHz": 4.45}, "Al1": {"Vzz_1e21_V_per_m2": 2.54, "asymmetry": 0.06, "isotope": "27Al", "quadrupole_coupling_size_MHz": 9.02, "highest_NQR_line_MHz": 2.7}, "Al2": {"Vzz_1e21_V_per_m2": 1.13, "asymmetry": 0.91, "isotope": "27Al", "quadrupole_coupling_size_MHz": 4.02, "highest_NQR_line_MHz": 1.08}, "Al3": {"Vzz_1e21_V_per_m2": -2.09, "asymmetry": 0.93, "isotope": "27Al", "quadrupole_coupling_size_MHz": 7.42, "highest_NQR_line_MHz": 1.99}, "Al4": {"Vzz_1e21_V_per_m2": 1.26, "asymmetry": 0.88, "isotope": "27Al", "quadrupole_coupling_size_MHz": 4.48, "highest_NQR_line_MHz": 1.21}}}, "ground_state": {"method": "r²SCAN", "program": "dft", "energy_above_hull_meV_per_atom": 43, "magnetic_order": "none"}, "notes_on_the_results": {"notes": ["At Cu1, a coarser mesh of k-points changes the gradient by 6%.", "At Cu2, a coarser mesh of k-points changes the gradient by 19%.", "By Löwdin's projections, Cu1's d orbitals hold 9.69 electrons, and dxy + dx²−y² − (dxz + dyz)/2 − dz² is −0.01, with z along the axis of Vzz; Cu2's d orbitals hold 9.69 electrons, and dxy + dx²−y² − (dxz + dyz)/2 − dz² is 0.00, with z along the axis of Vzz; Cu3's d orbitals hold 9.67 electrons, and dxy + dx²−y² − (dxz + dyz)/2 − dz² is +0.01, with z along the axis of Vzz. These counts move charge from anions to cations, so they compare only between sites with like neighbours, and to about 0.03 electron. A positive imbalance makes Vzz more positive, but uneven p orbitals, which aren't counted, often outweigh it.", "At Y1, Y2, Al1, Al2, Al3 and Al4, a coarser mesh of k-points may change the gradient by up to a quarter, or by 0.04 × 10²¹ V/m² where it is small.", "Where the asymmetry is near 1, Vzz's sign and axis say little."]}, "run_times": {"this_property": ["r²SCAN single point with electric field gradients, 2 runs (28 atoms): 28 s (120 k-points) and 99 s (216 k-points) on 16 vCPUs (Intel Xeon).", "r²SCAN single point (28 atoms, 192 k-points): 92 s on 16 vCPUs (Intel Xeon).", "Together these used 58 vCPU-minutes."]}}